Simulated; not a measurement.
{"formula": "SrCa(CO3)2", "space_group": "C2/c", "property": "band gap under pressure", "method": {"name": "r²SCAN, from cells of slightly less and more volume with the shape and atoms relaxed, at 0 K", "program": "dft", "known_error": "In our tests of r²SCAN on nine mostly stiff crystals without moments, the gap's dE/d ln V was on average 1.0 eV from the measured one and its dE/dP 7 meV per GPa, though a soft crystal's error per GPa can be many times that."}, "notes": ["The remaining notes are on the crystal's structure and ground state.", "The gap in r²SCAN is typically 20 to 30% too narrow, by our tests."], "caution": "The crystal's structure or ground state is in some doubt; see the notes after the results.", "values": {"gap_slope_with_pressure_meV_per_GPa": 15.4, "gap_slope_with_log_volume_eV": -1.1, "least_direct_gap_slope_with_log_volume_eV": -1.0, "hydrostatic_bulk_modulus_GPa": 71.5}, "structure": {"cell": {"a": 8.315, "b": 9.761, "c": 6.556, "beta": 109.87}, "sites": [["Sr", "4e", 0, 0.1485, 0.25], ["Ca", "4e", 0, 0.5958, 0.25], ["C", "8f", 0.2478, 0.1191, 0.7192], ["O", "8f", 0.1062, 0.3807, 0.1269], ["O", "8f", 0.1638, 0.2308, 0.6614], ["O", "8f", 0.1934, 0.0073, 0.6145]], "relaxed_in": "r²SCAN", "starting_structure": "a calculated one from the Alexandria database"}, "ground_state": {"method": "r²SCAN", "program": "dft", "energy_above_hull_meV_per_atom": 15, "band_gap_eV": 5.43, "magnetic_order": "none"}, "notes_on_the_results": {"notes": ["With 2% less and more volume (steps of 0.02 in ln V), and the shape and atoms relaxed, the pressure changes by +1.50 and −1.36 GPa, which is a bulk modulus of 71.5 GPa. Each 1% of volume changes a by 0.38%, b by 0.29% and c by 0.42%, and the angles too.", "The r²SCAN gap changes by +20 meV when squeezed and by −24 meV when stretched, so dE/d ln V is −1.10 eV and dE/dP is 15.4 meV per GPa.", "The least direct gap changes by +18 meV when squeezed and by −22 meV when stretched, so its dE/d ln V is −1.00 eV and its dE/dP is 14.0 meV per GPa.", "The remaining notes are on the crystal's structure and ground state.", "Another structure of this formula, one from the Materials Project in space group Pmc2_1, lies 13 meV per atom below the crystal."]}, "run_times": {"this_property": ["r²SCAN relaxation in a fixed cell, 7 runs (20 atoms, 160 k-points): from 16 s (5 steps) to 23 s (6 steps) on 16 vCPUs (AMD EPYC), summing to 2.2 min.", "r²SCAN single point with band energies, 3 runs (20 atoms, 45 k-points, bands at 59 k-points): 7 to 8 s each on 16 vCPUs (AMD EPYC), summing to 22 s.", "Together these used 41 vCPU-minutes."]}}